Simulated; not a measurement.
{"formula": "BaCoIrGe2", "space_group": "I-4m2", "property": "magnetic ground state among collinear orders", "method": {"name": "r²SCAN", "program": "dft", "known_error": "On metals of V to Ni other than oxides and halides in our tests, it told rightly whether a magnet has a net moment or is an antiferromagnet in 82 of 96, made strong magnets' net moments 14% too large on average, and gave moments to 13 of 22 that have no magnetic order. Its competing phases and elements may have used one too. Put on one zero, their energies agreed within 0.13 meV per atom in nine of ten, but about one magnetic run in fifty ended in another state."}, "notes": ["The moments are spins alone, and a site's is that within a sphere whose radius is about 0.4 of its atom's shortest bond.", "The values with spin–orbit coupling rest on a further run, with no atom moved and the spins started along c. All the others leave it out.", "r²SCAN puts the magnetic metals Cr, Fe and Co too low in energy beside many of their compounds, so one that has been made can seem unstable, most of all where that element is among its competing phases.", "Plain r²SCAN's moments in the antiferromagnetic metals that we tested were about right where the measured ones are large, but 1 to 2 μB too high where those are about 2 μB or less. Plain r²SCAN also gives moments, small or large, to many metals that have no magnetic order."], "caution": "Some of these results are doubtful; see the notes after them.", "structure": {"cell": {"a": 4.092, "c": 12.326}, "sites": [["Ba", "2a", 0, 0, 0], ["Co", "2c", 0, 0.5, 0.25], ["Ir", "2d", 0, 0.5, 0.75], ["Ge", "4e", 0, 0, 0.3503]], "relaxed_in": "r²SCAN", "starting_structure": "a calculated one from the Open Quantum Materials Database"}, "values": {"magnetic_order": "antiferromagnetic", "kind_of_order_is_decided_in_this_method": false, "net_moment_μB_per_formula_unit": 0.0, "site_moments_μB": {"Co": [0.5, -0.5]}, "with_spin_orbit": {"sizes_of_spin_moments_μB": {"Co": 0.48}}, "without_it_on_the_same_k_points": {"sizes_of_spin_moments_μB": {"Co": 0.53}}, "list_of_orders": [{"order": "the ground state's order (spins opposed in half of the Co–Co pairs at 4.09 Å)", "energy_meV_per_magnetic_atom": -1.7}, {"order": "no moments", "energy_meV_per_magnetic_atom": 0}]}, "ground_state": {"method": "r²SCAN", "program": "dft", "energy_above_hull_meV_per_atom": 40}, "notes_on_the_results": {"notes": ["By their coarse meshes of k-points, the list's energies can be several meV off.", "The magnetic order is undecided, since the lowest states are too close to rank with confidence. The values are for one of them. Spins are opposed in half of the Co–Co pairs at 4.09 Å and in all at 5.79 Å. The spins form alternating (101) layers, 3.9 Å apart. Only some starts reach its moments, and DFT often gives such a metal moments that the real one lacks, so this one's may not be real.", "This is the lowest state found from seven collinear starts. The list's distances and energies, per Co, are from rougher runs with fewer k-points, on the structure relaxed from parallel spins. With the two compared states relaxed and with the full k-points, this state lies 1.3 meV per Co below the state without moments."]}}